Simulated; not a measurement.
{"formula": "SiC", "space_group": "F-43m", "property": "point defect", "of": {"defect": "Cu on C's site"}, "method": {"name": "HSE06 supercell at one k-point, with the atoms relaxed from where r²SCAN left them after a search in PBEsol, and corrected for its size, with r²SCAN's changes of energy in a larger supercell of 144 atoms", "program": "VASP 6.6.1, with our DFT code for the band gap and the permittivities, and pydefect 0.10.1 for the correction", "known_error": "Twelve levels of V to Ni in five semiconductors, none an oxide or halide, lay 0.2 eV too near the valence band on average and up to 0.75; those tests had no larger supercell and no relaxation in the hybrid. This method failed a later check on 3d metals on a host atom's site, though it would have passed without the cases in Ge. It missed 10 of 29 measured levels, and we allowed at most a fifth. With each missed one put at a band edge, it was off by 22% of the gap on average, and a guess of mid-gap by 22%. That leaves out 16 more, which it hadn't settled or hadn't been run for. Of the 14 in hosts other than Ge it missed 1, and was off by 9%, against that guess's 22%."}, "notes": ["The remaining notes are on the crystal's structure and ground state.", "The gap in r²SCAN is typically 20 to 30% too narrow, by our tests."], "caution": "Some of these results are doubtful; see the notes after them.", "structure": {"cell": {"a": 4.356}, "sites": [["Si", "4a", 0, 0, 0], ["C", "4c", 0.25, 0.25, 0.25]], "relaxed_in": "r²SCAN", "starting_structure": "a measured one from the Crystallography Open Database"}, "values": {"host_band_gap_eV": 2.23, "stable_charges": [3, 2, 1, 0], "further_charges_may_be_stable": true, "transition_levels": [{"charges": "+3/+2", "above_valence_band_eV": 1.17, "below_conduction_band_eV": 1.06}, {"charges": "+2/+1", "above_valence_band_eV": 1.38, "below_conduction_band_eV": 0.85}, {"charges": "+1/0", "above_valence_band_eV": 1.79, "below_conduction_band_eV": 0.44}], "capture_of_a_carrier": {"charge_before": 2, "captures": "hole", "zero_phonon_line_eV": 1.17, "relaxation_energy_eV": 0.72, "mean_phonon_energy_meV": 52, "huang_rhys_factor": null, "classical_barrier_to_nonradiative_capture_eV": 0.07, "emission_peak_if_radiative_eV": null, "emission_width_at_300_K_eV": null}}, "ground_state": {"method": "r²SCAN", "program": "our DFT code", "energy_above_hull_meV_per_atom": 0, "magnetic_order": "none"}, "notes_on_the_results": {"notes": ["Charges from +3 to −3 were calculated, in a supercell of 72 atoms whose images lie 9.7 Å apart. There, at one mean-value k-point, away from Γ, VASP relaxed 26 defect structures with PBEsol, and then, with r²SCAN, the best at each charge that the defect held. A relaxation stops, often at its first step in the second functional, once it is predicted to gain under 4 meV more in the first or 8 meV in the second, and that gain is counted. One that runs out of steps may have up to 50 meV left. The size correction (after Kumagai and Oba) uses a static permittivity of 9.8.", "VASP then relaxed the perfect cell and seven of the defect's structures in HSE06, on the same lattice. The perfect cell's atoms hardly moved. The valence-band top is the perfect cell's highest level, moved by r²SCAN's step from its k-point to the true top, and the gap of 2.2 eV is HSE06's by our DFT code.", "With r²SCAN, VASP also relaxed the states that are stable or nearly so in a larger supercell, of 144 atoms whose images lie 12.7 Å apart, and corrected them likewise. That changed their energies by −0.17 eV at +3, −0.06 eV at +2, +0.05 eV at +1 and −0.06 eV at 0. HSE06 wasn't run in that cell, and its energies at those charges are given the same changes. A still larger cell might move a level by up to as much again, either way.", "As the Fermi level rises through the gap, the defect's charge goes from +3 to +2, then +1, then 0. (+3/+2) lies 1.17 eV above the valence-band top and 1.06 eV below the conduction-band bottom. (+2/+1) lies 1.38 eV above the valence-band top and 0.85 eV below the conduction-band bottom. (+1/0) lies 1.79 eV above the valence-band top and 0.44 eV below the conduction-band bottom. No negative state was found to be stable in the gap (though the crossing (0/−1) lies only 0.30 eV inside the conduction band).", "Counting from the valence-band top, the study from r²SCAN's energies, in the same gap, has (+3/+2) at 1.03 eV; (+2/+1) at 1.45 eV; (+1/0) at 1.83 eV.", "At a charge of 0, with three unpaired electrons and 31% of the atoms' spin on one Cu, it has 4 Si at 2.13 Å, where C had 4 Si at 1.89 Å. At a charge of +1, it has 4 Si at 2.12 to 2.23 Å, where C had 4 Si at 1.89 Å, and lies 0.3 Å off the site. At a charge of +2, with one unpaired electron and 61% of the atoms' spin on one Cu and two Si, it has 4 Si at 2.17 to 2.27 Å, where C had 4 Si at 1.89 Å. At a charge of +3, it has 3 C at 2.12 Å and 4 Si at 2.20 to 2.59 Å, where C had 4 Si at 1.89 Å (of which 1 Si is now 3.43 Å away), and lies 1.4 Å off the site.", "The defect's own relaxation in HSE06 gained 0.01 eV at +3, 0.02 eV at +2, 0.02 eV at +1, 0.02 eV at 0, 0.02 eV at −1, 0.02 eV at −2 and 0.02 eV at −3.", "At a charge of +2 the defect can capture a hole from the valence-band top, which frees 1.17 eV. The atoms then move, by 9.9 amu^½ Å in mass-weighted distance, and give 0.72 eV to phonons, so the emission peaks at 0.45 eV. Of that relaxation, 0.13 eV is the correction for the cell's size, mostly for the ions' polarisation beyond it. The motion and its forces are only those within the cell. By the forces that set off that motion, the phonons' mean energy is 52 meV, and so the Huang–Rhys factor is 14. That makes the band 0.46 eV wide at half its height in the cold, and 0.52 eV at 300 K. The two states' parabolas cross 0.07 eV up, which is the classical barrier to capture without light. Any error in HSE06's gap passes into these energies. Stiff modes rule the phonons' mean energy, and far softer ones the atoms' motion, so that Huang–Rhys factor can't be trusted. This isn't the light of a transition within Cu's own d or f shells, which wasn't calculated. By these energies so much of what the capture frees goes to phonons that it would hardly give light, so its peak and width are only for information. In our one test, HSE06 put the emission of C in GaN 0.6 eV too low.", "Where Cu has a partly filled d or f shell, its levels are less sure, since its starting structures and spins come from semilocal functionals, and a hybrid too can misplace such a shell. Not every starting structure settled in the search for a distortion that traps an electron at a charge of +1, so a lower state at a charge of 0 may have been missed.", "No charge more positive than +3 was calculated, though it may reach one, so a level may be missing. Each charge's spin was chosen at a k-point that splits degenerate levels, and in PBEsol unless another came close there, so a higher one may be the true one. Only the nearest neighbours are listed, so longer bonds may be left out.", "In r²SCAN another spin lay about as low at a charge of +1 and 0. The hybrid may not have been run with that spin, so such a charge may be more stable than it seems here.", "The charge +2 is stable by only 0.10 eV, which is within this method's error, so it may not be stable at all.", "The functionals r²SCAN and HSE06 agree that this defect can turn positive (a donor level), and that it is stable at a charge of +3, +2, +1 and 0. A level counts here however deep it is, and needn't dope the crystal. Further charges may be stable in each. Of the levels that can be compared, (+3/+2) differs most: r²SCAN and HSE06 put it 46% and 52% of the way up their gaps, and differ by 6% of the gap. These results aren't independent: the hybrid starts from r²SCAN's structures and spins and tries no other charge, and r²SCAN takes HSE06's band edges. The defect wasn't calculated in DD-RSH-CAM.", "Across a series of dopants on C's site in this crystal, r²SCAN, HSE06 and DD-RSH-CAM only partly agree on the trend of the levels that all three give as values. Among 7 dopants, 14 pairs of those levels have the same charges and lie at least 5% of the gap apart in some functional, and all three put 10 of these pairs in the same order. That leaves out any level that one of them doesn't settle, on which they may agree less. On whether a dopant can turn positive, negative, both or neither anywhere in the gap, they agree for 7 of the 7 whose stable charges all three give."]}, "run_times": {"this_property": ["Our DFT code, r²SCAN single point (2 atoms, 432 k-points): 3 s on 4 vCPUs (AMD EPYC).", "Our DFT code, HSE06 single point with band energies (2 atoms, 432 k-points, bands at 1 k-point): 4 s on 16 vCPUs (AMD EPYC).", "Our DFT code, r²SCAN single point with band energies (2 atoms, 10×10×10 k-mesh, bands at 4 k-points): 3 s on 4 vCPUs (AMD EPYC).", "Our DFT code, r²SCAN DFPT Γ-point phonons, permittivity and Born charges with their ground state (2 atoms, 432 k-points, further k-points of its own for the field's response): 5 s on 4 vCPUs (AMD EPYC).", "pydefect, finite-size charge corrections, 50 runs: 1 to 3 s each on 4 vCPUs (AMD EPYC), summing to 1.8 min.", "Its runs, timed or not, include those on the perfect crystal, and the semilocal search for the defect's structures."]}}